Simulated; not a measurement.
{"formula": "Sr2RhTaO6", "space_group": "I4/m", "property": "band gap under pressure", "method": {"name": "r²SCAN, from cells of slightly less and more volume with the shape and atoms relaxed, at 0 K", "program": "dft", "known_error": "In our tests of r²SCAN on nine mostly stiff crystals without moments, the gap's dE/d ln V was on average 1.0 eV from the measured one and its dE/dP 7 meV per GPa, though a soft crystal's error per GPa can be many times that."}, "notes": ["The slopes leave out spin–orbit coupling, which can change them.", "The remaining notes are on the crystal's structure and ground state.", "In our tests on compounds of Rh, Ir, Pd, Pt or Au with oxygen or a halogen, the gap in r²SCAN was typically 30 to 50% narrower than HSE06's, which may itself be too wide."], "caution": "Some of these results are doubtful; see the notes after them.", "values": {"gap_slope_with_pressure_meV_per_GPa": 15.3, "gap_slope_with_log_volume_eV": -2.82, "least_direct_gap_slope_with_log_volume_eV": -2.87, "hydrostatic_bulk_modulus_GPa": 185}, "structure": {"cell": {"a": 5.593, "c": 8.001}, "sites": [["Sr", "4d", 0, 0.5, 0.25], ["Rh", "2a", 0, 0, 0], ["Ta", "2b", 0, 0, 0.5], ["O", "4e", 0, 0, 0.2534], ["O", "8h", 0.2157, 0.2913, 0]], "relaxed_in": "r²SCAN", "starting_structure": "a calculated one, made by putting other elements into a structure from the Materials Project or the Crystallography Open Database and relaxing it with the learned potential PET-OMat"}, "ground_state": {"method": "r²SCAN", "program": "dft", "energy_above_hull_meV_per_atom": 0, "band_gap_eV": 1.56, "band_gap_with_spin_orbit_eV": 1.52, "magnetic_order": "none"}, "notes_on_the_results": {"notes": ["With 2% less and more volume (steps of 0.02 in ln V), and the shape and atoms relaxed, the pressure changes by +3.86 and −3.53 GPa, which is a bulk modulus of 185 GPa. Each 1% of volume changes a by 0.36% and c by 0.28%.", "The r²SCAN gap changes by +55 meV when squeezed and by −58 meV when stretched, so dE/d ln V is −2.82 eV and dE/dP is 15.3 meV per GPa.", "The least direct gap changes by +56 meV when squeezed and by −59 meV when stretched, so its dE/d ln V is −2.87 eV and its dE/dP is 15.5 meV per GPa.", "Its elastic constants didn't settle whether the structure is mechanically stable, and these results are for it with its symmetry kept."]}, "run_times": {"this_property": ["r²SCAN relaxation in a fixed cell, 5 runs (10 atoms, 300 k-points): from 6 s (2 steps) to 13 s (4 steps) on 16 vCPUs (AMD EPYC), summing to 44 s.", "r²SCAN single point with band energies, 3 runs (10 atoms, 4×4×4 k-mesh): from 7 s (bands at 45 k-points) to 9 s (bands at 36 k-points) on 4 vCPUs (AMD EPYC), summing to 25 s.", "Together these used 13 vCPU-minutes."]}}